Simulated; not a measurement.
{"formula": "Ce2Te7O17Br2", "space_group": "P2/c", "property": "relaxed structure and formation energy", "method": {"name": "r²SCAN", "program": "our DFT code", "known_error": "On oxides and halides in our tests, it missed measured formation enthalpies by 0.07 eV per atom and volumes by 1% on average. Its competing phases and elements may have used any of our builds. Put on one zero, their energies agreed within 0.13 meV per atom in nine of ten, but about one magnetic run in fifty ended in another state."}, "notes": ["A learned potential took the relaxation's first steps, and DFT finished it. No distortion of lower symmetry was looked for, except any that an order of spins or orbitals brings, so the crystal may be unstable against one.", "The values with spin–orbit coupling rest on a further run, with no atom moved. All the others leave it out. In our tests on six compounds, our DFT code and VASP differed by 0.01 eV per atom on average in the coupling's effect on the formation energy.", "The hull is built from a list of measured and predicted phases of these elements, in the same method. Most of those were relaxed by a learned potential and then loosely by DFT, which in a few left the potential's cell as it was.", "A label such as Te1 counts that element's sites, in the structure's order.", "The formation energy is relative to fcc Ce, trigonal Te, solid Br₂ and O₂ molecules.", "Our list of phases has no other structure of this formula, so none was compared.", "The gap in r²SCAN is typically 20 to 30% too narrow, by our tests.", "With spin–orbit coupling a gap in r²SCAN is usually too narrow, so it needn't be nearer the real one than the gap without."], "caution": "Some of these results are doubtful; see the notes after them.", "values": {"formation_energy_eV_per_atom": -1.596, "energy_above_hull_meV_per_atom": 0, "cohesive_energy_eV_per_atom": 4.27, "band_gap_eV": 1.27, "gap_is_direct": true, "least_direct_gap_eV": 1.27, "density_g_per_cm3": 5.25, "volume_Å3_per_atom": 18.14, "magnetic_order": "none", "formation_energy_with_spin_orbit_eV_per_atom": -1.583, "band_gap_with_spin_orbit_eV": 1.11, "least_direct_gap_with_spin_orbit_eV": 1.11, "dimensions_of_bonding": 3, "is_polar": false, "nearest_neighbours_Å": {"Te–O": 1.86, "Ce–O": 2.15, "Te–Br": 3.32}, "neighbours": {"Ce": "8 O at 2.15 to 2.56 Å [distorted CeO₈ hexagonal bipyramid]", "Te1 and Te2": "4 O at 1.87 to 2.23 Å", "Te3": "4 O (3 at 1.86 to 2.01 and 1 at 2.26 Å) and 1 Br at 3.32 Å", "Te4": "4 O (3 at 1.86 to 1.98 and 1 at 2.43 Å) [TeO₃ trigonal pyramid]", "Br": "4 Te at 3.32 to 3.41 Å", "O1": "2 Te at 1.98 Å (124° apart)", "O2 and O7": "2 Te (1 at 1.88 to 1.90 and 1 at 2.23 to 2.43 Å) and 1 Ce at 2.37 to 2.55 Å", "O3": "1 Te at 1.89 Å and 2 Ce at 2.34 and 2.37 Å", "O4 and O5": "1 Te at 1.86 to 1.87 Å and 1 Ce at 2.15 Å", "O6 and O8": "2 Te at 1.92 to 2.10 Å (125 to 145° apart) and 1 Ce at 2.56 Å", "O9": "2 Te at 1.86 and 2.26 Å (142° apart)"}, "lowest_mixture_of_other_formulas": [{"formula": "Ce2Te4O11Br2", "space_group": "P-1", "share_of_atoms": 0.679, "formation_energy_eV_per_atom": -1.836, "structure_is_by_analogy": true}, {"formula": "TeO2", "space_group": "P4_32_12", "share_of_atoms": 0.321, "formation_energy_eV_per_atom": -1.056, "structure_is_from": "the Materials Project"}], "energy_above_that_mixture_meV_per_atom": -11}, "measured": ["Measured at 100 K: a = 9.718 Å, b = 5.393 Å, c = 20.271 Å and β = 111.34° (Lin et al., Inorganic Chemistry, 2012; COD 4330520). The relaxed volume is 2.7% larger. In the measured cell, the relaxed fractional coordinates put every atom within 0.04 Å of its measured place.", "Measured: volume 17.67 Å³/atom (100 K, diffraction)."], "structure": {"cell": {"a": 9.821, "b": 5.434, "c": 20.359, "beta": 110.78}, "sites": [["Ce", "4g", 0.0047, 0.1352, 0.4086], ["Te", "2e", 0, 0.4393, 0.25], ["Te", "4g", 0.2641, 0.3261, 0.579], ["Te", "4g", 0.2852, 0.3969, 0.909], ["Te", "4g", 0.326, 0.018, 0.7552], ["Br", "4g", 0.4708, 0.1673, 0.0807], ["O", "2f", 0.5, 0.8095, 0.25], ["O", "4g", 0.098, 0.2083, 0.2142], ["O", "4g", 0.1159, 0.9016, 0.0325], ["O", "4g", 0.1377, 0.4309, 0.0882], ["O", "4g", 0.1391, 0.1658, 0.8993], ["O", "4g", 0.1576, 0.3636, 0.349], ["O", "4g", 0.2137, 0.1259, 0.6631], ["O", "4g", 0.2219, 0.4076, 0.4766], ["O", "4g", 0.2749, 0.277, 0.8013]], "relaxed_in": "r²SCAN", "before_relaxation": {"source": "a measured one from the Crystallography Open Database", "space_group": "P2/c", "cell": {"a": 9.718, "b": 5.393, "c": 20.271, "beta": 111.34}, "sites": [["Ce", "4g", 0.0054, 0.1363, 0.4085], ["Te", "2e", 0, 0.4434, 0.25], ["Te", "4g", 0.2658, 0.3247, 0.5803], ["Te", "4g", 0.2882, 0.3968, 0.9108], ["Te", "4g", 0.3262, 0.0158, 0.7563], ["Br", "4g", 0.4696, 0.165, 0.0787], ["O", "2f", 0.5, 0.8077, 0.25], ["O", "4g", 0.0992, 0.2113, 0.2145], ["O", "4g", 0.115, 0.9018, 0.0326], ["O", "4g", 0.1385, 0.4303, 0.089], ["O", "4g", 0.1408, 0.1643, 0.9002], ["O", "4g", 0.1586, 0.3634, 0.3501], ["O", "4g", 0.2121, 0.1209, 0.6632], ["O", "4g", 0.2236, 0.4047, 0.4774], ["O", "4g", 0.2755, 0.2767, 0.8021]]}}, "notes_on_the_results": {"notes": ["Through its 8 O, Ce shares edges with 1 Ce and 5 Te, and corners with 2 Te. Through its 0 to 1 Br and 4 O, each Te shares edges with 1 to 2 Ce, and corners with 0 to 1 Ce and 2 to 4 Te (Te–O–Te 124 to 145°).", "The relaxed crystal is itself among the listed phases, one from the Materials Project, and the Materials Project or the COD lists a sample in its space group.", "No moments survive from a start with parallel spins.", "The band gap is direct, at the zone-boundary point k = (0, 0.5, 0). The conduction bands are as low at the zone-boundary point k = (0.5, 0.5, 0), to within 0.01 eV. Here k is in the reciprocal axes of the conventional cell.", "Its band edges weren't searched for again with spin–orbit coupling, so its gap with that may be too wide."]}, "run_times": {"relaxation_and_ground_state": ["The learned potential PET-MAD, first guess at the structure, which DFT may not use (56 atoms): 13 s on 4 vCPUs (Intel Xeon).", "Our DFT code, r²SCAN single point (56 atoms, 15 k-points, spin-polarised): 17 s on 16 vCPUs (AMD EPYC).", "Our DFT code, r²SCAN single point (56 atoms, 6 k-points): 25 s on 4 vCPUs (Intel Xeon).", "Our DFT code, r²SCAN relaxation, 2 runs (56 atoms): 49 s (40 k-points, 2 steps) and 50 s (15 k-points, 9 steps) on 16 vCPUs (Intel Xeon).", "Our DFT code, r²SCAN single point with band energies, 3 runs (56 atoms, 15 k-points): from 31 s (bands at 31 k-points) to 35 s (bands at 45 k-points) on 16 vCPUs, summing to 98 s.", "Our DFT code, r²SCAN+SOC single point with band energies (56 atoms, 6 k-points, bands at 14 k-points): 64 s on 16 vCPUs (AMD EPYC).", "Together these used 77 vCPU-minutes."]}}